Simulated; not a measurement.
{"formula": "ZrMoFe", "space_group": "Amm2", "property": "plasma frequency and Fermi velocity", "method": {"name": "r²SCAN", "program": "The DFT code and BoltzTraP2 26.3.1", "known_error": "In our tests on 28 metals, its plasma frequencies missed the measured ones by 13% in the median and were mostly too high, most of all in the magnets Fe and FeSn, at 1.7 and 2.6 times the measured."}, "notes": ["BoltzTraP2 interpolated the bands from 1737 irreducible k-points. The sums over the Fermi surface are at 300 K, without spin–orbit coupling. The plasma frequency is Drude's, unscreened. All electrons are taken to have one mean free path λ, which isn't calculated. Correlations that make electrons heavier are left out.", "These are the figures of the magnetic order that is given, and can change much with that order.", "The remaining notes are on the crystal's structure and ground state.", "r²SCAN puts the magnetic metals Cr, Fe and Co too low in energy beside many of their compounds, so one that has been made can seem unstable, most of all where that element is among its competing phases.", "r²SCAN can give a metal moments that are too large, or that the real one lacks, and can choose the wrong order."], "values": {"plasma_frequency_eV": 1.94, "rms_fermi_velocity_1e5_m_per_s": 1.78, "resistivity_times_mean_free_path_1e-16_ohm_m2": 25.5, "lowest_plasma_frequency_eV": 1.46, "highest_plasma_frequency_eV": 2.47, "resistivity_times_mean_free_path_along_best_axis_1e-16_ohm_m2": 16.0, "resistivity_times_mean_free_path_along_worst_axis_1e-16_ohm_m2": 41.9}, "structure": {"cell": {"a": 8.527, "b": 5.201, "c": 8.988}, "sites": [["Zr", "4c", 0.197, 0, 0], ["Zr", "4c", 0.3187, 0, 0.3314], ["Mo", "2a", 0, 0, 0.4967], ["Mo", "2b", 0.5, 0, 0.829], ["Mo", "4d", 0, 0.249, 0.2481], ["Fe", "4c", 0.2601, 0, 0.6629], ["Fe", "4e", 0.5, 0.2475, 0.0753]], "relaxed_in": "r²SCAN", "starting_structure": "a calculated one from the Alexandria database"}, "ground_state": {"method": "r²SCAN", "program": "dft", "energy_above_hull_meV_per_atom": 65, "magnetic_order": "antiferromagnetic"}, "notes_on_the_results": {"notes": ["The plasma frequency is 2.47 eV along b, 1.73 along c and 1.46 along a, with a root mean square of 1.94. On their own k-mesh, these sums have 0.75 states per eV and atom at the Fermi level.", "The resistivity times λ is 16.0 × 10⁻¹⁶ Ω m² along b, 31.9 along c and 41.9 along a, with a harmonic mean of 25.5."]}, "run_times": {"this_property": ["r²SCAN single point with band energies, 21 runs (24 atoms, 240 k-points, spin-polarised): from 1.9 min (bands at 42 k-points) to 6.3 min (bands at 249 k-points) on 16 vCPUs (Intel Xeon), summing to 86 min.", "BoltzTraP2, band interpolation and Boltzmann transport, 5 runs (24 atoms, 26 bands): from 7 s (42 irreducible k-points) to 26 s (1,737 irreducible k-points) on 4 vCPUs (Intel Xeon), summing to 60 s.", "Together these used 23 vCPU-hours."]}}